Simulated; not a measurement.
{"series": "A film of a tetragonal (P4mm) perovskite-type crystal (001), 17 cation planes thick, ending in BO₂, at −2% strain, between Pt(001) electrodes", "what_changes": "the film", "about": "These values are gathered from the members' own records, and the series may have further members that aren't given here. A pair of members is compared in the methods that have both. The methods disagree on it if two put it in opposite orders, each by more than any stated margin, and it's otherwise too close to tell if one is within that margin. Signs are counted likewise. A percentage is null where the mean size is within the margin. Agreement between methods doesn't show that they're right.", "quantities": [{"quantity": "the electron barrier at the top electrode, with the polarisation pointing towards it, with HSE06's band edges, in eV", "methods_and_checks": ["Each is a shorted, periodic stack at 0 K, relaxed in r²SCAN+rVV10 in VASP from one domain, with interfaces that the learned potential PET-MAD proposed. The other methods are single points on that structure. The electrodes are strained onto the film, by amounts and in cells that can differ between members. An alloy is one ordered arrangement. A stack with an electrode of pure Fe, Co or Ni has collinear spin, and any other has no spin, even if it's magnetic. A barrier is the distance from the Fermi level to the film's band edge, extrapolated to its outermost cations along the straight line of the electrostatic potential at its middle's atoms, whose slope is the field. In a polar (001) fluorite that line is fitted with a tail from each face, which falls to 31% a plane, so its field is the one that the middle would have without the faces' distortions. The values with HSE06's edges are r²SCAN+rVV10's, moved by HSE06's shift of the edge in the film's bulk, so for one bulk their changes are r²SCAN+rVV10's own. These ideal interfaces miss our marks against measured ones, which are rough, oxidised and full of defects. Our 52 barriers with HSE06's edges are a mean of 0.6 eV (28%) off, counting three that we couldn't calculate as wholly wrong, and their changes between electrodes 0.47 eV (94%), with 71% of signs right. In GaN the Fermi level always came out too near the valence band, by up to 1.2 eV. In our own tests, HSE06 in the whole stack differed from its edges alone by a mean of 0.15 eV, and by up to 0.7 (25%). An electrode twice as thick moved two stacks' barriers by up to 0.07 eV (3%), and Quantum ESPRESSO matched VASP's PBEsol barriers to a mean of 0.01 eV (under 1%). Faces of nearly the same energy can have very different barriers, and the search can miss a lower one. Between HfO₂, Hf₀.₅Zr₀.₅O₂ and ZrO₂ on one electrode, beyond the usual shift between those films, 30% of the barriers differed by over 0.25 eV (14% of their mean), and the worst by 2.5 eV, which can reverse the change on switching. So such a difference may come from the face that was found, and not from the film or electrode."]}, {"quantity": "the electron barrier at the top electrode, with the polarisation pointing towards it, in eV", "methods_and_checks": ["Each is a shorted, periodic stack at 0 K, relaxed in r²SCAN+rVV10 in VASP from one domain, with interfaces that the learned potential PET-MAD proposed. The other methods are single points on that structure. The electrodes are strained onto the film, by amounts and in cells that can differ between members. An alloy is one ordered arrangement. A stack with an electrode of pure Fe, Co or Ni has collinear spin, and any other has no spin, even if it's magnetic. A barrier is the distance from the Fermi level to the film's band edge, extrapolated to its outermost cations along the straight line of the electrostatic potential at its middle's atoms, whose slope is the field. In a polar (001) fluorite that line is fitted with a tail from each face, which falls to 31% a plane, so its field is the one that the middle would have without the faces' distortions. These ideal interfaces miss our marks against measured ones, which are rough, oxidised and full of defects. Our 52 barriers with HSE06's edges are a mean of 0.6 eV (28%) off, counting three that we couldn't calculate as wholly wrong, and their changes between electrodes 0.47 eV (94%), with 71% of signs right. In GaN the Fermi level always came out too near the valence band, by up to 1.2 eV. In our own tests, HSE06 in the whole stack differed from its edges alone by a mean of 0.15 eV, and by up to 0.7 (25%). An electrode twice as thick moved two stacks' barriers by up to 0.07 eV (3%), and Quantum ESPRESSO matched VASP's PBEsol barriers to a mean of 0.01 eV (under 1%). Faces of nearly the same energy can have very different barriers, and the search can miss a lower one. Between HfO₂, Hf₀.₅Zr₀.₅O₂ and ZrO₂ on one electrode, beyond the usual shift between those films, 30% of the barriers differed by over 0.25 eV (14% of their mean), and the worst by 2.5 eV, which can reverse the change on switching. So such a difference may come from the face that was found, and not from the film or electrode."]}, {"quantity": "the electron barrier at the top electrode, with the polarisation pointing away from it, with HSE06's band edges, in eV", "methods_and_checks": ["Each is a shorted, periodic stack at 0 K, relaxed in r²SCAN+rVV10 in VASP from one domain, with interfaces that the learned potential PET-MAD proposed. The other methods are single points on that structure. The electrodes are strained onto the film, by amounts and in cells that can differ between members. An alloy is one ordered arrangement. A stack with an electrode of pure Fe, Co or Ni has collinear spin, and any other has no spin, even if it's magnetic. A barrier is the distance from the Fermi level to the film's band edge, extrapolated to its outermost cations along the straight line of the electrostatic potential at its middle's atoms, whose slope is the field. In a polar (001) fluorite that line is fitted with a tail from each face, which falls to 31% a plane, so its field is the one that the middle would have without the faces' distortions. The values with HSE06's edges are r²SCAN+rVV10's, moved by HSE06's shift of the edge in the film's bulk, so for one bulk their changes are r²SCAN+rVV10's own. These ideal interfaces miss our marks against measured ones, which are rough, oxidised and full of defects. Our 52 barriers with HSE06's edges are a mean of 0.6 eV (28%) off, counting three that we couldn't calculate as wholly wrong, and their changes between electrodes 0.47 eV (94%), with 71% of signs right. In GaN the Fermi level always came out too near the valence band, by up to 1.2 eV. In our own tests, HSE06 in the whole stack differed from its edges alone by a mean of 0.15 eV, and by up to 0.7 (25%). An electrode twice as thick moved two stacks' barriers by up to 0.07 eV (3%), and Quantum ESPRESSO matched VASP's PBEsol barriers to a mean of 0.01 eV (under 1%). Faces of nearly the same energy can have very different barriers, and the search can miss a lower one. Between HfO₂, Hf₀.₅Zr₀.₅O₂ and ZrO₂ on one electrode, beyond the usual shift between those films, 30% of the barriers differed by over 0.25 eV (14% of their mean), and the worst by 2.5 eV, which can reverse the change on switching. So such a difference may come from the face that was found, and not from the film or electrode."], "members": [{"member": "BaTiO₃", "note": "Its cell has 15 Å², with an electrode strained by up to 1%. It has doubts on the k-mesh. ", "HSE06's edges on r²SCAN+rVV10's line-up": 0.93}, {"member": "PbTiO₃", "note": "Its cell has 14 Å², with an electrode strained by up to 3%.", "HSE06's edges on r²SCAN+rVV10's line-up": 1.79}]}, {"quantity": "the electron barrier at the top electrode, with the polarisation pointing away from it, in eV", "methods_and_checks": ["Each is a shorted, periodic stack at 0 K, relaxed in r²SCAN+rVV10 in VASP from one domain, with interfaces that the learned potential PET-MAD proposed. The other methods are single points on that structure. The electrodes are strained onto the film, by amounts and in cells that can differ between members. An alloy is one ordered arrangement. A stack with an electrode of pure Fe, Co or Ni has collinear spin, and any other has no spin, even if it's magnetic. A barrier is the distance from the Fermi level to the film's band edge, extrapolated to its outermost cations along the straight line of the electrostatic potential at its middle's atoms, whose slope is the field. In a polar (001) fluorite that line is fitted with a tail from each face, which falls to 31% a plane, so its field is the one that the middle would have without the faces' distortions. These ideal interfaces miss our marks against measured ones, which are rough, oxidised and full of defects. Our 52 barriers with HSE06's edges are a mean of 0.6 eV (28%) off, counting three that we couldn't calculate as wholly wrong, and their changes between electrodes 0.47 eV (94%), with 71% of signs right. In GaN the Fermi level always came out too near the valence band, by up to 1.2 eV. In our own tests, HSE06 in the whole stack differed from its edges alone by a mean of 0.15 eV, and by up to 0.7 (25%). An electrode twice as thick moved two stacks' barriers by up to 0.07 eV (3%), and Quantum ESPRESSO matched VASP's PBEsol barriers to a mean of 0.01 eV (under 1%). Faces of nearly the same energy can have very different barriers, and the search can miss a lower one. Between HfO₂, Hf₀.₅Zr₀.₅O₂ and ZrO₂ on one electrode, beyond the usual shift between those films, 30% of the barriers differed by over 0.25 eV (14% of their mean), and the worst by 2.5 eV, which can reverse the change on switching. So such a difference may come from the face that was found, and not from the film or electrode."], "members": [{"member": "BaTiO₃", "note": "Its cell has 15 Å², with an electrode strained by up to 1%. It has doubts on the k-mesh. ", "r²SCAN+rVV10": 0.53, "PBEsol": 0.39, "LDA": 0.37, "RPBE": 0.43, "TASK": 0.68}, {"member": "PbTiO₃", "note": "Its cell has 14 Å², with an electrode strained by up to 3%.", "r²SCAN+rVV10": 1.24, "PBEsol": 0.98, "RPBE": 1.04, "TASK": 1.5}]}, {"quantity": "the upward polarisation in the film's middle, as a share of the bulk's at the same strain, after relaxing from the upward state", "methods_and_checks": ["Each is a shorted, periodic stack at 0 K, relaxed in r²SCAN+rVV10 in VASP from one domain, with interfaces that the learned potential PET-MAD proposed. The other methods are single points on that structure. The electrodes are strained onto the film, by amounts and in cells that can differ between members. An alloy is one ordered arrangement. A stack with an electrode of pure Fe, Co or Ni has collinear spin, and any other has no spin, even if it's magnetic. The barriers' changes on switching also miss our mark. Eight are a mean of 0.7 eV (130%) from measured ones, which is worse than guessing no change. SrRuO₃'s screening length on BaTiO₃ is 2.1 and 3.4 times two measured ones. An electrode twice as thick moved two stacks' changes by 0.05 eV (14 and 10%). Faces of nearly the same energy can have very different barriers, and the search can miss a lower one. Between HfO₂, Hf₀.₅Zr₀.₅O₂ and ZrO₂ on one electrode, beyond the usual shift between those films, 30% of the barriers differed by over 0.25 eV (14% of their mean), and the worst by 2.5 eV, which can reverse the change on switching. So such a difference may come from the face that was found, and not from the film or electrode."], "members": [{"member": "BaTiO₃", "note": "Its cell has 15 Å², with an electrode strained by up to 1%. It has doubts on the k-mesh. ", "r²SCAN+rVV10": 0.87}, {"member": "PbTiO₃", "note": "Its cell has 14 Å², with an electrode strained by up to 3%.", "r²SCAN+rVV10": 1.02}]}, {"quantity": "the top electrode's electron barrier with the polarisation pointing away from it, less that with it pointing towards it, in eV", "methods_and_checks": ["Each is a shorted, periodic stack at 0 K, relaxed in r²SCAN+rVV10 in VASP from one domain, with interfaces that the learned potential PET-MAD proposed. The other methods are single points on that structure. The electrodes are strained onto the film, by amounts and in cells that can differ between members. An alloy is one ordered arrangement. A stack with an electrode of pure Fe, Co or Ni has collinear spin, and any other has no spin, even if it's magnetic. A barrier is the distance from the Fermi level to the film's band edge, extrapolated to its outermost cations along the straight line of the electrostatic potential at its middle's atoms, whose slope is the field. In a polar (001) fluorite that line is fitted with a tail from each face, which falls to 31% a plane, so its field is the one that the middle would have without the faces' distortions. A cubic electrode on a perovskite starts from one registry in both polarities, and otherwise each polarity has its own lowest interfaces. A change in their bonding can outweigh the imperfect screening, and reverse the sign. The barriers' changes on switching also miss our mark. Eight are a mean of 0.7 eV (130%) from measured ones, which is worse than guessing no change. SrRuO₃'s screening length on BaTiO₃ is 2.1 and 3.4 times two measured ones. An electrode twice as thick moved two stacks' changes by 0.05 eV (14 and 10%). Faces of nearly the same energy can have very different barriers, and the search can miss a lower one. Between HfO₂, Hf₀.₅Zr₀.₅O₂ and ZrO₂ on one electrode, beyond the usual shift between those films, 30% of the barriers differed by over 0.25 eV (14% of their mean), and the worst by 2.5 eV, which can reverse the change on switching. So such a difference may come from the face that was found, and not from the film or electrode."]}, {"quantity": "the top electrode's effective screening length, in Å", "methods_and_checks": ["Each is a shorted, periodic stack at 0 K, relaxed in r²SCAN+rVV10 in VASP from one domain, with interfaces that the learned potential PET-MAD proposed. The other methods are single points on that structure. The electrodes are strained onto the film, by amounts and in cells that can differ between members. An alloy is one ordered arrangement. A stack with an electrode of pure Fe, Co or Ni has collinear spin, and any other has no spin, even if it's magnetic. A barrier is the distance from the Fermi level to the film's band edge, extrapolated to its outermost cations along the straight line of the electrostatic potential at its middle's atoms, whose slope is the field. In a polar (001) fluorite that line is fitted with a tail from each face, which falls to 31% a plane, so its field is the one that the middle would have without the faces' distortions. The effective screening length is ε₀ times the barrier's change on switching, over the displacement field's. A cubic electrode on a perovskite starts from one registry in both polarities, and otherwise each polarity has its own lowest interfaces. A change in their bonding can outweigh the imperfect screening, and reverse the sign. The barriers' changes on switching also miss our mark. Eight are a mean of 0.7 eV (130%) from measured ones, which is worse than guessing no change. SrRuO₃'s screening length on BaTiO₃ is 2.1 and 3.4 times two measured ones. An electrode twice as thick moved two stacks' changes by 0.05 eV (14 and 10%). Faces of nearly the same energy can have very different barriers, and the search can miss a lower one. Between HfO₂, Hf₀.₅Zr₀.₅O₂ and ZrO₂ on one electrode, beyond the usual shift between those films, 30% of the barriers differed by over 0.25 eV (14% of their mean), and the worst by 2.5 eV, which can reverse the change on switching. So such a difference may come from the face that was found, and not from the film or electrode."]}, {"quantity": "the field along the polarisation, in MV/cm", "methods_and_checks": ["Each is a shorted, periodic stack at 0 K, relaxed in r²SCAN+rVV10 in VASP from one domain, with interfaces that the learned potential PET-MAD proposed. The other methods are single points on that structure. The electrodes are strained onto the film, by amounts and in cells that can differ between members. An alloy is one ordered arrangement. A stack with an electrode of pure Fe, Co or Ni has collinear spin, and any other has no spin, even if it's magnetic. A barrier is the distance from the Fermi level to the film's band edge, extrapolated to its outermost cations along the straight line of the electrostatic potential at its middle's atoms, whose slope is the field. In a polar (001) fluorite that line is fitted with a tail from each face, which falls to 31% a plane, so its field is the one that the middle would have without the faces' distortions. A cubic electrode on a perovskite starts from one registry in both polarities, and otherwise each polarity has its own lowest interfaces. A change in their bonding can outweigh the imperfect screening, and reverse the sign. The barriers' changes on switching also miss our mark. Eight are a mean of 0.7 eV (130%) from measured ones, which is worse than guessing no change. SrRuO₃'s screening length on BaTiO₃ is 2.1 and 3.4 times two measured ones. An electrode twice as thick moved two stacks' changes by 0.05 eV (14 and 10%). Faces of nearly the same energy can have very different barriers, and the search can miss a lower one. Between HfO₂, Hf₀.₅Zr₀.₅O₂ and ZrO₂ on one electrode, beyond the usual shift between those films, 30% of the barriers differed by over 0.25 eV (14% of their mean), and the worst by 2.5 eV, which can reverse the change on switching. So such a difference may come from the face that was found, and not from the film or electrode."]}]}